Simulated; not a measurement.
{"formula": "Mg6InGa5", "space_group": "Immm", "property": "Bader charges", "method": {"name": "r²SCAN, with Bader's analysis of the density", "program": "our DFT code", "known_error": "In our tests on over 100 crystals, our DFT code's and VASP's mean charges of an element differed by 0.01 e in the median, and by about 0.3 e at most, in perchlorates, where our DFT code's match a calculation with all the electrons."}, "notes": ["Sites are numbered by element in the order of the structure's list, and are given only where an element's atoms differ by 0.05 e or more.", "A Bader charge is not an oxidation state: in a salt it's usually smaller, and in an alloy it also counts how the atoms share the space.", "Our own script averages the atoms' charges, and gives any maximum of the density on a bond between two like atoms of a non-metal or metalloid to those atoms.", "Electrons between the atoms, as in an electride, count as an atom's unless the density has a maximum there."], "values": {"mean_charges_e": {"Mg": 1.5, "In": -1.33, "Ga": -1.54}, "charges_of_unlike_sites_e": {"Ga1": -1.74, "Ga2": -1.38, "Ga3": -1.6}, "mean_basin_volumes_Å3": {"Mg": 6.9, "In": 33.8, "Ga": 30.9}}, "structure": {"cell": {"a": 4.33, "b": 8.198, "c": 12.965}, "sites": [["Mg", "4g", 0, 0.2685, 0], ["Mg", "8l", 0, 0.2401, 0.3312], ["In", "2b", 0, 0.5, 0.5], ["Ga", "2c", 0.5, 0.5, 0], ["Ga", "4i", 0, 0, 0.1643], ["Ga", "4j", 0.5, 0, 0.3257]], "relaxed_in": "r²SCAN", "starting_structure": "a calculated one from the Alexandria database"}, "ground_state": {"method": "r²SCAN", "program": "our DFT code", "energy_above_hull_meV_per_atom": 45, "magnetic_order": "none"}, "notes_on_the_results": {"notes": ["The remaining notes are on the crystal's structure and ground state.", "The crystal's relaxation began in space group C2/m with 12 atoms in the primitive cell, and ended within 0.03 Å of the higher symmetry of space group Immm."]}, "run_times": {"this_property": ["Our DFT code, r²SCAN single point with Bader charges (12 atoms, 384 k-points): 35 s on 4 vCPUs (AMD EPYC)."]}}